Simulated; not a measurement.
{"material": "amorphous As₄₅Te₃₂Se₂₃", "family": "infrared chalcogenide glasses", "design": {"base": "As", "second": "Se", "second_percent": 23, "third": "Te", "third_percent": 32, "fourth": null, "fourth_percent": 0}, "nominal_atomic_percent": {"As": 45.0, "Se": 23.0, "Te": 32.0}, "method": "One cell of this glass, which learned potentials quenched from the melt and DFT then relaxed. One cell's values scatter about the glass's. The melts were cooled under a load, which was chosen to bring six trial glasses near their measured densities. So fast a quench leaves more disorder than a real glass has, and the composition may really crystallise or unmix. VASP then calculated the cells in r²SCAN+rVV10 at one k-point, without spin. A cell counts as relaxed if no force is over 0.15 eV/Å. A learned potential proposes how the ions follow a strain or a field, and directions in which it slides are pinned. That can leave one cell's modulus a fifth too high. The moduli are Voigt's averages, an upper bound. Neighbours are counted within 0.4 Å of the sum of their covalent radii but not across four-membered rings, and their means are over the atoms. The mean bond length averages each kind of bond's median. The formation energy is from the elements' crystals and molecules, whose runs had their own cutoff and k-meshes, with no correction. The electrons' responses are plain r²SCAN's. The spectrum is of independent electrons on a finer mesh, with the empty bands raised by HSE06's shift. Tauc's line is fitted where α is 100,000 to 400,000 per cm. The index is at 1550 nm, from that spectrum alone. The index leaves out the defects' absorption, below the Tauc gap or under 0.25 eV in r²SCAN. A nearly gapless cell's index can be a fifth from the others'.", "check_against_measurements": {"summary": "Against measurements on chalcogenide films and glasses, this method's mean error, and its root-mean-square error in a change, were: density 3% low and 4% (32 cases, and 1 with no value); Young's modulus 14% low and 20% (32 cases); index 7% high and 11% (18 cases); dielectric constant κ 4% high and 24% (8 cases, and 2 with no value); Tauc gap 22% low and 29% (27 cases). Over amorphous materials of all sorts, they were 1% high and 2% for 50 bond lengths, and 1% high and 13% for 53 coordination numbers. Between like materials the Tauc gap did no better than predicting no change. There were too few cases to judge dielectric constant κ. No formation energy or thermal conductivity was compared.", "properties": {"density": {"bar": "met", "least_change_taken_as_resolved": "10%"}, "Young's modulus": {"bar": "missed, with an error in a change of 20%, against a bar of 13% and 44% for predicting no change", "least_change_taken_as_resolved": "22%"}, "refractive index": {"bar": "missed, with an error in a change of 11%, against a bar of 3.5% and 22% for predicting no change", "least_change_taken_as_resolved": "13%"}, "mean bond length": {"bar": "missed, with an error in a change of 2.7% among films, against a bar of 2% and 22% for predicting no change", "least_change_taken_as_resolved": "4%"}, "mean coordination number": {"bar": "missed, with an error in a change of 13% (15% among films), against a bar of 10% and 69% for predicting no change", "least_change_taken_as_resolved": "17%"}}, "failed": {"Tauc gap, between like materials": "an error in a change of 29%, against a bar of 9% and 24% for predicting no change"}}, "atoms_in_the_cell": {"As": 44, "Se": 23, "Te": 31}, "density_g_per_cm3": 4.947, "youngs_modulus_gpa": 14.881, "mean_coordination": 2.449, "mean_bond_length_angstrom": 2.542, "formation_energy_ev_per_atom": 0.059, "bulk_modulus_gpa": 15.459, "shear_modulus_gpa": 5.554, "failures": [], "structure_from_the_learned_potential": {"cubic_cell_side_angstrom": 14.441, "positions_angstrom": {"As": [[12.78, 7.823, 6.774], [2.94, 11.989, 8.775], [6.087, 1.514, 14.064], [9.349, 3.22, 14.11], [1.428, 2.804, 6.416], [8.975, 3.254, 7.22], [2.489, 4.421, 3.456], [13.187, 1.486, 12.501], [4.277, 10.503, 7.238], [3.766, 4.951, 13.48], [11.713, 7.738, 10.545], [4.97, 10.316, 10.899], [4.531, 12.483, 5.776], [0.388, 0.69, 10.818], [11.483, 12.337, 5.759], [2.612, 11.999, 4.298], [0.162, 9.813, 13.796], [9.632, 0.826, 7.108], [12.413, 3.502, 6.398], [10.177, 6.455, 1.694], [3.664, 2.273, 2.75], [8.678, 13.002, 13.965], [6.79, 7.899, 8.528], [12.279, 10.119, 10.975], [0.583, 2.992, 4.102], [8.014, 13.233, 1.888], [10.579, 0.089, 0.013], [13.166, 5.514, 3.312], [2.351, 6.979, 13.294], [3.449, 4.103, 5.735], [11.04, 3.908, 8.43], [12.163, 13.253, 1.468], [2.206, 3.392, 12.339], [6.56, 14.123, 7.803], [13.626, 1.441, 8.792], [0.048, 4.664, 7.25], [5.894, 7.399, 3.194], [1.625, 2.571, 0.185], [12.718, 10.684, 4.431], [9.752, 6.705, 13.692], [7.879, 8.862, 3.606], [6.097, 11.628, 2.046], [6.455, 5.611, 6.045], [2.63, 9.699, 1.586]], "Se": [[7.717, 0.091, 5.732], [2.997, 9.655, 3.951], [1.66, 0.987, 3.228], [7.525, 0.189, 12.64], [4.768, 2.262, 4.909], [12.458, 7.258, 1.818], [0.189, 0.655, 14.248], [10.227, 11.247, 10.389], [14.426, 12.746, 10.717], [8.607, 14.296, 9.034], [0.092, 4.293, 0.729], [8.313, 7.831, 10.461], [11.33, 1.759, 9.551], [7.086, 5.359, 3.714], [4.596, 12.631, 10.379], [6.808, 10.931, 4.25], [0.392, 10.68, 1.567], [11.732, 14.021, 12.42], [11.329, 8.847, 5.122], [14.342, 3.612, 9.497], [8.301, 6.981, 6.883], [11.01, 8.345, 8.328], [4.954, 7.436, 5.423]], "Te": [[14.413, 5.858, 12.849], [5.402, 2.083, 8.338], [3.901, 0.012, 14.045], [3.05, 14.202, 7.148], [13.331, 14.085, 5.174], [0.602, 6.707, 4.66], [3.225, 5.242, 9.532], [4.882, 10.888, 13.466], [5.284, 5.466, 11.395], [7.224, 1.237, 2.0], [8.411, 10.05, 11.704], [12.028, 10.199, 13.59], [0.106, 9.994, 7.011], [6.808, 10.485, 7.896], [11.202, 5.503, 5.236], [12.848, 11.898, 7.988], [11.952, 0.835, 3.133], [8.316, 9.392, 1.025], [10.754, 11.357, 2.681], [10.922, 4.658, 12.531], [4.227, 13.391, 2.674], [3.195, 7.735, 8.361], [7.545, 5.27, 14.06], [6.064, 8.425, 14.083], [2.427, 9.461, 10.535], [1.531, 11.817, 12.561], [7.553, 3.455, 9.385], [3.928, 1.484, 11.66], [14.233, 7.218, 10.182], [2.08, 7.134, 1.457], [10.354, 3.843, 1.992]]}}, "structure_relaxed_by_dft": {"cubic_cell_side_angstrom": 14.492, "positions_angstrom": {"As": [[12.815, 7.894, 6.779], [2.923, 12.027, 8.83], [6.248, 1.428, 13.977], [9.248, 3.344, 13.695], [1.383, 2.783, 6.739], [8.873, 3.254, 7.202], [2.123, 4.421, 3.693], [13.301, 1.592, 12.618], [4.133, 10.456, 7.198], [3.763, 4.916, 13.586], [11.84, 7.736, 10.696], [5.028, 10.468, 11.084], [4.584, 12.459, 5.752], [0.357, 0.743, 10.828], [11.55, 12.523, 5.904], [2.921, 12.132, 3.945], [14.473, 9.926, 13.867], [9.614, 0.847, 7.005], [12.359, 3.507, 6.491], [10.313, 6.234, 1.429], [3.58, 2.223, 2.81], [8.964, 13.016, 14.227], [6.733, 7.829, 8.511], [12.389, 10.146, 11.038], [0.41, 2.813, 4.448], [8.356, 13.443, 2.103], [10.736, 0.21, 0.055], [13.077, 5.463, 3.389], [2.308, 6.929, 13.324], [3.232, 4.256, 5.953], [10.898, 3.926, 8.489], [12.288, 13.555, 1.655], [2.157, 3.413, 12.436], [6.589, 14.037, 7.608], [13.447, 1.518, 8.941], [14.422, 4.644, 7.472], [6.034, 7.122, 3.07], [1.76, 2.598, 0.261], [12.693, 10.82, 4.536], [9.74, 6.854, 13.51], [7.924, 8.736, 3.517], [6.484, 11.803, 2.147], [6.581, 5.516, 6.005], [2.503, 9.732, 1.294]], "Se": [[7.743, 0.168, 5.572], [3.503, 9.849, 3.453], [1.593, 0.988, 3.359], [7.622, 14.351, 12.754], [4.642, 2.584, 4.947], [12.487, 7.236, 1.903], [0.166, 0.796, 14.458], [10.388, 11.269, 10.268], [14.453, 12.827, 10.798], [8.613, 14.269, 8.909], [0.432, 4.407, 1.03], [8.265, 7.914, 10.456], [11.149, 1.772, 9.681], [7.453, 5.269, 3.752], [4.72, 12.744, 10.27], [7.035, 10.869, 4.294], [0.194, 10.477, 1.695], [11.941, 14.113, 12.564], [11.298, 8.979, 5.214], [14.095, 3.742, 9.706], [8.29, 7.047, 6.795], [11.097, 8.155, 8.441], [4.904, 7.142, 5.206]], "Te": [[14.4, 5.851, 13.046], [5.36, 1.833, 8.299], [3.991, 0.062, 14.094], [2.987, 14.115, 7.054], [13.385, 14.225, 5.186], [0.655, 6.55, 4.624], [3.24, 5.226, 9.69], [4.978, 11.197, 13.617], [5.317, 5.386, 11.523], [7.369, 1.373, 1.845], [8.432, 10.217, 11.52], [11.912, 10.284, 13.62], [0.091, 9.964, 7.256], [6.616, 10.408, 8.001], [11.179, 5.516, 5.281], [13.013, 12.064, 8.034], [11.687, 0.93, 3.377], [8.249, 9.155, 0.938], [11.007, 11.344, 2.513], [10.585, 4.871, 11.99], [4.727, 13.699, 2.713], [3.217, 7.813, 8.633], [7.631, 5.39, 14.233], [5.789, 8.6, 14.225], [2.477, 9.625, 10.74], [1.417, 12.01, 12.75], [7.44, 3.32, 9.394], [3.779, 1.454, 11.666], [14.327, 7.07, 10.395], [2.206, 7.14, 1.455], [10.992, 3.693, 1.148]]}}, "run_times": ["melt and quench on a learned NEP in LAMMPS, and an anneal on PET-MAD-S 1.6, 6 runs (98 to 102 atoms): 1,203 to 1,351 s each on 4 vCPUs (AMD EPYC).", "r²SCAN+rVV10 relaxation in VASP, 6 runs (98 to 102 atoms): 671 to 2,013 s each on 16 vCPUs (AMD EPYC).", "r²SCAN response to a field in VASP, 3 runs (98 to 102 atoms): 2,741 to 3,419 s each on 16 vCPUs (AMD EPYC).", "r²SCAN+rVV10 force constants in VASP, 3 runs (98 to 102 atoms): 810 to 1,864 s each on 16 vCPUs (AMD EPYC).", "r²SCAN+rVV10 elastic constants in VASP, 5 runs (98 to 102 atoms): 997 to 1,926 s each on 16 vCPUs (AMD EPYC).", "HSE06 levels in VASP, 4 runs (98 to 102 atoms): 201 to 354 s each on 16 vCPUs (AMD EPYC).", "r²SCAN optical spectrum in VASP, 4 runs (98 to 102 atoms): 667 to 798 s each on 16 vCPUs (AMD EPYC).", "r²SCAN response to a field in VASP, with no result: 131 s on 16 vCPUs (AMD EPYC).", "r²SCAN+rVV10 elastic constants in VASP, with no result: 325 s on 16 vCPUs (AMD EPYC)."]}